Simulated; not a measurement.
{"formula": "LaInOSe2", "space_group": "Aem2", "property": "piezoelectric response", "method": {"name": "r²SCAN, from the Berry phases and stresses of strained cells, the Born charges and the vibrations at Γ, at 0 K", "program": "dft", "known_error": "In our tests of r²SCAN on three crystals like wurtzite, d₃₃ was 2 to 20% from the measured one, and a soft crystal's coefficients, or those whose electrons' and atoms' parts largely cancel, can be much further off."}, "notes": ["The remaining notes are on the crystal's structure and ground state.", "The gap in r²SCAN is typically 20 to 30% too narrow, by our tests."], "caution": "Some of these results are doubtful; see the notes after them.", "values": {"largest_longitudinal_e_C_per_m2": null, "largest_longitudinal_d_pC_per_N": null, "largest_shear_d_pC_per_N": null, "size_of_hydrostatic_d_pC_per_N": null, "largest_longitudinal_g_mV_m_per_N": null, "largest_thickness_coupling_k2_percent": null, "largest_shear_thickness_coupling_k2_percent": null, "largest_clamped_film_e31f_C_per_m2": null, "largest_harvesting_figure_GPa": null, "e_C_per_m2": null, "d_pC_per_N": null}, "structure": {"cell": {"a": 13.417, "b": 5.831, "c": 5.927}, "sites": [["La", "4c", 0.0899, 0.25, 0], ["In", "4c", 0.3907, 0.25, 0.4379], ["O", "4a", 0, 0, 0.2483], ["Se", "4c", 0.2059, 0.25, 0.5009], ["Se", "4c", 0.4134, 0.25, 0.9843]], "relaxed_in": "r²SCAN", "starting_structure": "a guess, made by putting other elements into another crystal's structure, and relaxing or resizing it with learned potentials"}, "ground_state": {"method": "r²SCAN", "program": "dft", "energy_above_hull_meV_per_atom": 0, "magnetic_order": "none"}, "notes_on_the_results": {"notes": ["No reliable coefficients were found. A vibration at Γ is imaginary, at 41i cm⁻¹, so in r²SCAN the crystal would distort, unless zero-point motion or heat holds it. The response to a strain is given only at a minimum. That vibration's kinetic energy is 71% In and 22% Se. Moving the atoms along the vibration at 41i cm⁻¹ would lower the space group to Pc."]}, "run_times": {"this_property": ["r²SCAN DFPT Γ-point phonons, permittivity and Born charges with their ground state (10 atoms, 120 k-points, further k-points of its own for the field's response): 82 s on 16 vCPUs (AMD EPYC)."]}}